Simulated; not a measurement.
{"formula": "TlYIn2Br6", "space_group": "R3", "property": "band gap under pressure", "method": {"name": "r²SCAN+rVV10, from cells of slightly less and more volume with the shape and atoms relaxed, at 0 K", "program": "dft", "known_error": "In our tests of r²SCAN on nine mostly stiff crystals without moments, the gap's dE/d ln V was on average 1.0 eV from the measured one and its dE/dP 7 meV per GPa, though a soft crystal's error per GPa can be many times that."}, "notes": ["The slopes leave out spin–orbit coupling, which can change them.", "The remaining notes are on the crystal's structure and ground state.", "The gap of a halide in r²SCAN+rVV10 is typically 25 to 35% too narrow, by our tests.", "With spin–orbit coupling a gap in r²SCAN+rVV10 is usually too narrow, so it needn't be nearer the real one than the gap without."], "caution": "The crystal's structure or ground state is in some doubt; see the notes after the results.", "values": {"gap_slope_with_pressure_meV_per_GPa": -486, "gap_slope_with_log_volume_eV": 4.18, "least_direct_gap_slope_with_log_volume_eV": 3.23, "hydrostatic_bulk_modulus_GPa": 8.6}, "structure": {"cell": {"a": 8.284, "c": 17.679}, "sites": [["Tl", "3a", 0, 0, 0], ["Y", "3a", 0, 0, 0.4716], ["In", "3a", 0, 0, 0.2366], ["In", "3a", 0, 0, 0.7619], ["Br", "9b", 0.017, 0.4108, 0.2165], ["Br", "9b", 0.0731, 0.6662, 0.0361]], "relaxed_in": "r²SCAN+rVV10", "starting_structure": "a calculated one from the Alexandria database"}, "ground_state": {"method": "r²SCAN+rVV10", "program": "dft", "energy_above_hull_meV_per_atom": 60, "band_gap_eV": 3.1, "band_gap_with_spin_orbit_eV": 2.91, "magnetic_order": "none"}, "notes_on_the_results": {"notes": ["With 2% less and more volume (steps of 0.02 in ln V), and the shape and atoms relaxed, the pressure changes by +0.20 and −0.15 GPa, which is a bulk modulus of 8.6 GPa. Each 1% of volume changes a by −0.04% and c by 1.07%.", "The r²SCAN+rVV10 gap changes by −86 meV when squeezed and by +81 meV when stretched, so dE/d ln V is 4.18 eV and dE/dP is −486.1 meV per GPa.", "The least direct gap changes by −62 meV when squeezed and by +67 meV when stretched, so its dE/d ln V is 3.23 eV and its dE/dP is −375.8 meV per GPa.", "The remaining notes are on the crystal's structure and ground state.", "The crystal's relaxation moved far from the starting structure."]}, "run_times": {"this_property": ["r²SCAN+rVV10 relaxation in a fixed cell, 7 runs (10 atoms, 5×5×5 k-mesh): from 5 s (1 step) to 18 s (4 steps) on 16 vCPUs, summing to 87 s.", "r²SCAN+rVV10 single point with band energies, 3 runs (10 atoms, 3×3×3 k-mesh, bands at 18 k-points): 6 to 8 s each on 4 vCPUs (AMD EPYC), summing to 22 s.", "Together these used 25 vCPU-minutes."]}}